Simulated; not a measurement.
{"material": "amorphous Zn₇₇Sn₁₃Al₁₀ oxide", "family": "amorphous oxide semiconductors", "design": {"base": "Zn", "second": "Sn", "second_percent": 13, "third": "Al", "third_percent": 10, "fourth": null, "fourth_percent": 0}, "nominal_atomic_percent": {"Al": 4.59, "O": 54.13, "Sn": 5.96, "Zn": 35.32}, "method": "One cell of this glass, which learned potentials quenched from the melt and DFT then relaxed. One cell's values scatter about the glass's. Springs kept the hot anions from pairing. So fast a quench leaves more disorder than a real glass has, and the composition may really crystallise or unmix. VASP then calculated the cells in r²SCAN+rVV10 at one k-point, without spin. A cell counts as relaxed if no force is over 0.15 eV/Å. A learned potential proposes how the ions follow a strain or a field, and directions in which it slides are pinned. That can leave one cell's modulus a fifth too high. The moduli are Voigt's averages, an upper bound. Neighbours are counted within 1.32 times the cation's usual distance to its three nearest anions, and their means are over the cations. The mean bond length averages each kind of bond's median. The formation energy is from the elements' crystals and molecules, whose runs had their own cutoff and k-meshes, with no correction. The electrons' responses are plain r²SCAN's. ε∞ is from our DFT code, by perturbation theory on a 3×3×3 mesh, with the cells as VASP had relaxed them. The ions' part of κ is VASP's, with Born charges from a finite field at one k-point. The spectrum is VASP's, of independent electrons on a 3×3×3 mesh, with the empty bands raised by HSE06's shift. Tauc's line is fitted where α is 30,000 to 200,000 per cm, and no gap is given where it ends well below the cells' lowest transitions. The index is at 633 nm, from our DFT code's ε∞, with that spectrum's dispersion.", "check_against_measurements": {"summary": "Against measurements on dense films and bulk glasses of oxides and oxynitrides, this method's mean error, and its root-mean-square error in a change, were: density 1% low and 5% (45 cases); Young's modulus 18% low and 21% (29 cases); index 1% high and 3% (34 cases); dielectric constant κ 3% low and 37% (76 cases); Tauc gap 13% low and 23% (31 cases, and 1 with no value). Over amorphous materials of all sorts, they were 1% high and 2% for 50 bond lengths, and 1% high and 13% for 53 coordination numbers. No formation energy or thermal conductivity was compared. Those cases had ε∞ from VASP's finite field at one k-point, so the index and κ with our DFT code's ε∞ haven't been compared with measurements.", "properties": {"density": {"bar": "met", "least_change_taken_as_resolved": "12%"}, "Young's modulus": {"bar": "missed, with an error in a change of 21% (23% among films), against a bar of 11% and 64% for predicting no change", "least_change_taken_as_resolved": "26%"}, "refractive index": {"bar": "missed, with an error in a change of 4.1% among films, against a bar of 3.5% and 19% for predicting no change", "least_change_taken_as_resolved": "7%"}, "dielectric constant κ": {"bar": "missed, with an error in a change of 37% (45% among films), against a bar of 15% and 90% for predicting no change", "least_change_taken_as_resolved": "57%"}, "mean bond length": {"bar": "missed, with an error in a change of 2.7% among films, against a bar of 2% and 22% for predicting no change", "least_change_taken_as_resolved": "4%"}, "mean coordination number": {"bar": "missed, with an error in a change of 13% (15% among films), against a bar of 10% and 69% for predicting no change", "least_change_taken_as_resolved": "17%"}}}, "atoms_in_the_cell": {"Al": 6, "O": 54, "Sn": 5, "Zn": 35}, "density_g_per_cm3": 5.441, "youngs_modulus_gpa": 91.058, "mean_coordination": 4.37, "mean_bond_length_angstrom": 1.965, "formation_energy_ev_per_atom": -1.839, "static_dielectric_constant": 13.731, "refractive_index": 2.046, "bulk_modulus_gpa": 111.997, "shear_modulus_gpa": 33.367, "electronic_dielectric_constant": 3.986, "hse06_gap_between_levels_at_gamma_ev": 2.679, "failures": [], "structure_from_the_learned_potential": {"cubic_cell_side_angstrom": 10.629, "positions_angstrom": {"Al": [[7.637, 4.966, 4.568], [10.13, 9.818, 0.579], [5.584, 1.498, 7.591], [7.091, 7.891, 4.601], [6.231, 0.183, 5.076], [9.623, 5.526, 2.07]], "O": [[6.902, 3.525, 3.807], [3.565, 7.212, 3.798], [5.936, 9.1, 5.472], [8.122, 4.581, 6.228], [3.941, 8.529, 8.979], [1.427, 0.012, 8.1], [1.46, 1.776, 2.829], [9.206, 10.311, 9.589], [9.216, 2.888, 9.852], [9.801, 2.574, 4.397], [0.336, 6.708, 2.212], [6.327, 10.148, 0.539], [3.025, 8.018, 1.038], [3.32, 5.306, 8.671], [3.482, 10.298, 3.405], [9.02, 5.649, 3.732], [1.317, 2.665, 8.847], [0.465, 9.631, 2.144], [9.719, 1.644, 7.21], [7.746, 0.968, 5.497], [4.264, 4.347, 5.765], [2.992, 3.177, 0.615], [5.131, 1.303, 5.879], [5.987, 5.672, 8.243], [9.856, 9.286, 7.029], [0.443, 8.59, 10.234], [0.368, 10.617, 5.056], [0.855, 5.193, 6.348], [2.218, 2.205, 5.825], [5.956, 10.524, 8.131], [4.767, 5.177, 2.451], [8.585, 5.748, 0.671], [8.328, 7.326, 5.953], [0.941, 5.599, 9.984], [4.26, 2.439, 3.148], [1.154, 7.817, 7.847], [6.795, 2.698, 7.922], [6.093, 2.735, 0.48], [0.61, 7.77, 4.827], [6.293, 8.173, 2.924], [7.788, 8.0, 8.927], [4.225, 2.292, 8.404], [10.204, 3.911, 1.712], [1.983, 4.64, 3.686], [6.314, 0.461, 3.32], [8.444, 9.077, 3.996], [9.469, 6.121, 8.359], [6.419, 6.22, 4.759], [8.818, 0.809, 2.198], [8.77, 8.721, 1.153], [3.642, 0.393, 0.582], [0.305, 0.873, 0.304], [5.595, 7.299, 0.233], [3.131, 9.355, 6.176]], "Sn": [[7.396, 9.74, 2.211], [1.148, 9.183, 6.281], [10.482, 1.292, 8.968], [9.818, 8.175, 8.651], [7.667, 6.22, 7.455]], "Zn": [[4.727, 0.753, 2.196], [10.081, 6.239, 5.529], [2.385, 9.439, 2.113], [0.321, 1.9, 5.79], [4.628, 9.184, 0.096], [2.518, 1.653, 7.691], [2.009, 1.516, 0.984], [7.319, 2.89, 9.732], [3.212, 3.958, 2.352], [10.11, 8.273, 3.201], [5.157, 2.937, 4.774], [10.611, 0.593, 3.228], [4.691, 4.293, 7.683], [5.931, 3.741, 2.049], [8.261, 2.694, 6.641], [4.612, 5.715, 4.4], [9.537, 2.255, 1.077], [2.816, 1.323, 4.199], [8.086, 1.932, 3.718], [2.278, 4.188, 5.621], [4.584, 6.637, 9.356], [7.258, 9.924, 9.427], [2.119, 9.076, 9.133], [4.09, 8.864, 4.549], [1.748, 6.585, 3.688], [7.507, 7.244, 0.218], [4.415, 2.088, 10.375], [9.763, 4.853, 9.954], [1.49, 5.891, 8.003], [0.499, 3.461, 3.34], [4.76, 7.112, 2.006], [4.658, 9.313, 7.368], [1.396, 7.025, 0.573], [9.054, 10.223, 5.616], [2.179, 4.108, 9.813]]}}, "structure_relaxed_by_dft": {"cubic_cell_side_angstrom": 10.605, "positions_angstrom": {"Al": [[7.616, 4.962, 4.556], [10.11, 9.789, 0.577], [5.573, 1.501, 7.564], [7.074, 7.878, 4.603], [6.205, 0.184, 5.068], [9.593, 5.517, 2.054]], "O": [[6.886, 3.519, 3.804], [3.549, 7.194, 3.777], [5.915, 9.079, 5.478], [8.125, 4.598, 6.21], [3.954, 8.504, 8.94], [1.43, 0.009, 8.096], [1.44, 1.773, 2.839], [9.187, 10.286, 9.576], [9.189, 2.881, 9.818], [9.754, 2.618, 4.439], [0.331, 6.689, 2.206], [6.301, 10.145, 0.553], [3.025, 7.99, 1.014], [3.319, 5.279, 8.639], [3.476, 10.273, 3.381], [8.98, 5.666, 3.709], [1.298, 2.677, 8.788], [0.458, 9.598, 2.137], [9.678, 1.613, 7.193], [7.712, 0.969, 5.494], [4.265, 4.331, 5.761], [2.982, 3.156, 0.61], [5.097, 1.295, 5.862], [5.99, 5.647, 8.255], [9.842, 9.27, 7.026], [0.447, 8.564, 10.214], [0.36, 10.594, 5.048], [0.845, 5.158, 6.33], [2.22, 2.192, 5.807], [5.96, 10.513, 8.114], [4.761, 5.165, 2.445], [8.558, 5.722, 0.653], [8.312, 7.335, 5.94], [0.942, 5.583, 9.956], [4.263, 2.432, 3.117], [1.168, 7.792, 7.828], [6.756, 2.739, 7.86], [6.092, 2.723, 0.466], [0.612, 7.748, 4.826], [6.28, 8.149, 2.927], [7.766, 7.985, 8.899], [4.218, 2.281, 8.387], [10.181, 3.9, 1.723], [1.986, 4.63, 3.683], [6.294, 0.455, 3.319], [8.424, 9.062, 3.99], [9.452, 6.106, 8.33], [6.397, 6.212, 4.778], [8.795, 0.815, 2.208], [8.743, 8.7, 1.144], [3.615, 0.371, 0.565], [0.301, 0.872, 0.31], [5.584, 7.286, 0.235], [3.128, 9.354, 6.154]], "Sn": [[7.38, 9.72, 2.213], [1.149, 9.161, 6.272], [10.459, 1.289, 8.948], [9.802, 8.15, 8.637], [7.643, 6.225, 7.437]], "Zn": [[4.724, 0.739, 2.173], [10.054, 6.213, 5.522], [2.377, 9.418, 2.082], [0.323, 1.897, 5.791], [4.629, 9.155, 0.086], [2.521, 1.636, 7.67], [1.999, 1.505, 1.001], [7.291, 2.93, 9.672], [3.199, 3.96, 2.336], [10.079, 8.244, 3.208], [5.146, 2.931, 4.756], [10.579, 0.574, 3.225], [4.708, 4.266, 7.674], [5.909, 3.713, 2.041], [8.263, 2.708, 6.6], [4.591, 5.701, 4.402], [9.507, 2.255, 1.072], [2.814, 1.313, 4.187], [8.071, 1.932, 3.721], [2.287, 4.17, 5.619], [4.569, 6.61, 9.342], [7.248, 9.916, 9.416], [2.133, 9.044, 9.126], [4.074, 8.842, 4.529], [1.735, 6.566, 3.68], [7.489, 7.226, 0.219], [4.409, 2.071, 10.349], [9.746, 4.832, 9.91], [1.493, 5.871, 7.975], [0.491, 3.459, 3.364], [4.746, 7.094, 2.006], [4.672, 9.283, 7.333], [1.399, 6.996, 0.573], [9.022, 10.204, 5.631], [2.175, 4.09, 9.782]]}}, "run_times": ["r²SCAN response to a field in our DFT code, 4 runs (96 to 100 atoms): 24 to 32 s each on one H100."]}